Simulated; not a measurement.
{"film": "amorphous In–Ga–Zn oxide (In:Ga:Zn = 2:1:1)", "defect": "an oxygen vacancy", "method": "Plane-wave PAW DFT in VASP 6.6.1, with the potentials In_d, Ga_d_GW, Zn, O and H, at 450 eV, in a periodic amorphous cell of about 72 metal atoms, made self-consistent at the one k-point (¼, ¼, ¼). Each run begins with a rough one in PBEsol, which in a charged cell gives a BRMIX warning, as it starts from neutral atoms. Every run is a single point at a structure that r²SCAN relaxed in our DFT code, in a cell that a learned potential had quenched. A defect's structure is a minimum from a search about one site. It needn't be the lowest there, nor its charge the stable one. The cell has one defect for about 100 O, and a uniform background cancels any charge. Its O are matched to the perfect film's by the least movement, which also names any vacant site, and a distance from the defect is from the nearest of that site and its H. r²SCAN and LAK are meta-GGAs, and HSE06 is a screened hybrid. A quadrupole coupling, as NMR sees it, is C_Q = eQV_zz/h, where V_zz is the largest principal value in size of the electric field gradient at the nucleus, with the atoms at rest and no spin. η is that tensor's asymmetry, from 0 to 1, and near 1 the sign of C_Q means little. Q is 2.85783 for ²H, −25.58 for ¹⁷O, 772 for ¹¹⁵In, 107 for ⁷¹Ga and 122 for ⁶⁷Zn, in mb (Pyykkö, Mol. Phys. 116, 1328, 2018), the last good to 8%. The cores are frozen, so their polarisation is left out. The atoms described are any H, any hydroxyl's O, the nearest metal to any H on metal and, where electrons are trapped, the nearby metal or pair of metals whose spheres gain most s electrons in r²SCAN. Beside an H, those must also match the metals that hold the electrons in our DFT code. If that leaves no O or no metal, the most changed one is added, which is that within 4 Å whose 1s level the defect moves most, up or down. In, Ga and Zn count as bonded to O within 2.65, 2.35 and 2.5 Å, and to H within 2.45, 2.2 and 2.25, and H to O within 1.3.", "film's_making": "The film is modelled by 8 cubic, periodic and stoichiometric cells of 171 atoms, with no surface and no hydrogen of their own. A learned potential cooled each from a melt, at 10 K/ps from 1,900 to 700 K, at no pressure. r²SCAN relaxed the cells to zero pressure, though a cube keeps a shear stress of about 1 GPa, and aged them: it put a vacancy (neutral, and +2) or a proton at each O, or a hydride beside each metal atom, relaxed, undid that and relaxed again, and kept any form that was over 0.04 eV lower with no O–O or metal–metal bond. A wider search can still find lower ones. A sputtered or ALD film isn't made so, and its structure may differ.", "known_errors": "Against PySCF's r²SCAN with all electrons in 11 small molecules, the gradients at In, Ga and Zn were on average 10 to 12% too small with the usual potentials, and 2 to 4% with semicore ones, which free the next s and p shells. With either they were about 4% too small at O, and 3% too large at H. In four cells of amorphous InGaZnO₄, semicore potentials raised In's by 10%, Ga's by 9% and Zn's by 4%. No value here is corrected for that. In five defects' cells with the usual potentials, a cutoff of 600 eV or four k-points moved an element's in r²SCAN by under 1% on average. No larger cell was tried, and no second code has repeated a film.", "lab_check": "Against seven measured couplings of Zn, Ga and O in crystalline oxides and hydroxides, r²SCAN's median miss was 20%, which misses our bar of 15%, LAK's 20% and HSE06's 18%. r²SCAN's were 20 to 26% too small at three Ga, 43% at the one Zn, and up to 17% too large at three O. With semicore potentials, which we tried afterwards, its median miss was 18%. We found none at In or H, or in a film.", "series": "Quadrupole couplings: oxygen vacancies in amorphous In–Ga–Zn oxide (In:Ga:Zn = 2:1:1)", "cell": {"name": "cell 5, site 92", "atoms_with_no_defect": "In36 Ga18 Zn18 O99", "side_Å": 13.19, "film's_density_g/cm³": 6.1}, "charge": "+2", "metals_about_the_vacant_site_in_the_perfect_film": "InGa2", "atoms_within_4_Å_of_the_defect_or_described_below,_by_their_numbers_in_this_cell,_xyz_in_Å": "the vacant site: 0.00 0.00 0.00; O 82: 1.90 -0.40 1.03; O 148: -0.95 0.53 -1.98; Ga 47: 0.06 1.92 -1.29; In 35: -1.13 -1.49 -1.65; Ga 41: 0.79 -0.22 2.43; O 110: 0.90 -2.01 -1.68; O 80: 1.83 1.46 -1.49; O 72: -0.89 -0.93 2.64; O 137: -0.54 3.02 0.03; In 8: 2.10 -2.24 0.16; O 118: 0.62 1.55 2.77; O 162: -2.07 -2.65 -0.19; In 21: 2.29 -0.35 -2.69; Zn 65: -0.30 2.99 1.94; O 120: 0.74 -3.23 1.39; In 31: 3.56 0.72 0.21; In 34: -1.27 -2.90 2.03; O 81: 3.49 -0.97 -1.10", "nuclei": [{"nucleus": "¹⁷O of atom 82", "is": "the most changed O within 4 Å", "neighbours_(and_how_many_O_each_metal_has)": "Ga at 1.80 Å (4 O), In at 2.05 Å (6 O), In at 2.16 Å (6 O)", "from_the_defect_Å": 2.2, "in_the_perfect_film": "Ga at 1.90 Å (4 O), In at 2.12 Å (5 O), In at 2.29 Å (6 O), In at 2.32 Å (5 O)", "moved_from_there_Å": 0.7, "in_the_perfect_film_in_r²SCAN": {"C_Q_MHz": 1.5, "η": 0.99}, "C_Q_MHz": {"r²SCAN": 4.41, "LAK": 3.94, "HSE06": 4.71}, "η": {"r²SCAN": 0.59, "LAK": 0.64, "HSE06": 0.57}}, {"nucleus": "¹¹⁵In of atom 31", "is": "the most changed metal within 4 Å", "neighbours": "O at 2.04, 2.11, 2.13, 2.16, 2.17 and 2.54 Å; nearest metal Zn at 3.16 Å", "from_the_defect_Å": 3.64, "in_the_perfect_film": "O at 2.00, 2.07, 2.09, 2.12 and 2.32 Å; nearest metal In at 3.28 Å", "moved_from_there_Å": 0.31, "in_the_perfect_film_in_r²SCAN": {"C_Q_MHz": -285, "η": 0.7}, "C_Q_MHz": {"r²SCAN": 250, "LAK": 249, "HSE06": 261}, "η": {"r²SCAN": 0.63, "LAK": 0.64, "HSE06": 0.63}}], "other_atoms_within_4_Å": {"columns": "the atom (and its neighbours), its distance from the defect in Å, C_Q in MHz in the perfect film in r²SCAN, the same here in r²SCAN, LAK and HSE06, and η here in r²SCAN", "rows": ["O 148 (In2Ga) 2.26 3.64 5.66 5.35 5.84 0.57", "Ga 47 (4 O) 2.31 12.2 22.5 22.7 23.3 0.56", "In 35 (4 O, was 5 O) 2.49 100 -165 -163 -177 0.10", "Ga 41 (4 O) 2.56 16.4 22.7 22.8 23.5 0.59", "O 110 (In4) 2.77 2.55 -1.85 -1.66 -2.02 0.88", "O 80 (In2GaZn, was InGaZn) 2.77 3.50 2.94 2.71 3.10 0.83", "O 72 (In2Ga) 2.94 4.37 3.53 3.30 3.62 0.43", "O 137 (InGaZn) 3.07 5.35 5.38 4.93 5.58 0.34", "In 8 (6 O, was 5 O) 3.08 -205 246 246 260 0.57", "O 118 (InGaZn) 3.24 4.40 4.74 4.39 4.96 0.69", "O 162 (In3Zn) 3.37 -2.80 -3.53 -3.23 -3.76 0.61", "In 21 (6 O) 3.55 -226 -225 -225 -234 0.59", "Zn 65 (4 O) 3.58 28.1 32.8 33.5 33.3 0.30", "O 120 (In3, was In4) 3.59 1.78 5.01 4.61 5.29 0.19", "In 34 (6 O) 3.76 177 280 278 293 0.29", "O 81 (In4) 3.78 2.17 2.69 2.50 2.80 0.32"]}, "run_times": ["r²SCAN ground state, with core levels and field gradients, in VASP, 2 runs (170 to 171 atoms): 800 to 950 s each on 16 vCPUs (AMD EPYC, Intel Xeon).", "LAK ground state, with core levels and field gradients, in VASP (170 atoms): 841 s on 16 vCPUs (AMD EPYC).", "HSE06 ground state, with core levels and field gradients, in VASP (170 atoms): 3,213 s on 16 vCPUs (Intel Xeon)."]}